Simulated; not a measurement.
{"formula": "Sc2Co", "space_group": "C2/m", "property": "orbital make-up of the electronic states", "method": {"name": "r²SCAN, with Löwdin's projections of the states", "program": "our DFT code", "known_error": "In our tests on 61 crystals, our DFT code and VASP agreed within 0.05 eV on a centre and 1 point on a share nine times in ten, but another choice of orbitals often changes a share by 10 to 60% of itself, and typically moves a centre by 0.1 eV, or by 0.3 for an early metal's d and 0.7 for a metal's p."}, "notes": ["Our DFT code projects the states on free atoms' orbitals, made orthogonal by Löwdin's method, and our own script averages over energy, so counts and shares are approximate.", "A shell's centre is the mean energy of the middle 80% of its filled states, over all its element's atoms, and its marks are the means around their 10% and 90% points. Its count includes its share of the bonds, so a formally empty shell has one too.", "Energies are from the Fermi level, and states are counted down to −12 eV, or −17 for Sc 3d. A shell may have gaps between its marks, so its centre is a mean and needn't be a level. Weight in a distant band can pull a mark far out, and the centre too.", "Densities of states are of both spins, and are converged to about 5%, except beside narrow peaks and in dips. Those at the Fermi level are averaged over about 0.1 eV, so beside a steep edge they take in its tail.", "The rest of the states lies in shells that aren't named, such as most elements' outer s, or in no orbital, as between the atoms. Most metals' empty p shells aren't projected on, so their neighbours' counts and shares take in part of that weight.", "The d shell of Sc is wide enough to take in part of the neighbours' states, so its weight in the filled states and at the Fermi level can be too high.", "The remaining notes are on the crystal's structure and ground state.", "r²SCAN puts the magnetic metals Cr, Fe and Co too low in energy beside many of their compounds, so one that has been made can seem unstable, most of all where that element is among its competing phases.", "r²SCAN can give a metal moments that are too large, or that the real one lacks, and can choose the wrong order."], "values": {"filled_shells": {"Sc 3d": {"electrons_per_atom": 1.9, "centre_eV": -1.47, "lower_mark_eV": -3.0, "upper_mark_eV": -0.3}, "Co 3d": {"electrons_per_atom": 7.9, "centre_eV": -1.92, "lower_mark_eV": -2.9, "upper_mark_eV": -1.0}}, "states_at_the_fermi_level_per_eV_per_atom": 0.6, "mean_states_per_eV_per_atom_in_ranges_from_the_fermi_level": {"−1.5 to 0 eV": 1.1, "−0.3 to 0 eV": 0.62, "0 to 0.3 eV": 0.68, "0 to 1.5 eV": 1.02}, "shares_at_the_fermi_level_percent": {"Sc 3d": 69, "Co 3d": 12, "the rest": 20}, "states_at_the_fermi_level_per_eV_per_atom_of_its_element": {"Sc 3d": 0.61, "Co 3d": 0.21}}, "structure": {"cell": {"a": 11.271, "b": 3.287, "c": 7.411, "beta": 122.74}, "sites": [["Sc", "4i", 0.0887, 0, 0.3937], ["Sc", "4i", 0.3365, 0, 0.929], ["Co", "4i", 0.3741, 0, 0.3061]], "relaxed_in": "r²SCAN", "starting_structure": "a calculated one from the Alexandria database"}, "ground_state": {"method": "r²SCAN", "program": "our DFT code", "energy_above_hull_meV_per_atom": 46, "magnetic_order": "antiferromagnetic"}, "notes_on_the_results": {"notes": ["Within 1.5 eV of the Fermi level the density of states, per eV and atom and averaged over about 0.1 eV, is highest (1.83) at −1.15 eV. Within 1.5 eV of the Fermi level it is lowest (0.56) at −0.10 eV."]}, "run_times": {"this_property": ["Our DFT code, r²SCAN single point with density of states (12 atoms, 11×11×11 k-mesh, 21×21×21 k-mesh for the density of states, spin-polarised): 11 min on 16 vCPUs (AMD EPYC)."]}}